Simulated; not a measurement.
{"material": "amorphous Ga₁₈S₄₉Se₃₃", "nominal_atomic_percent": {"Ga": 18.0, "S": 49.0, "Se": 33.0}, "how_its_cells_were_made": "A learned potential (a NEP) cooled 6 melts of about 100 atoms (starting temperature 1200 K) at 0.7 K/ps, under 0.3 GPa, and another, PET-MAD, annealed them. VASP, in r²SCAN+rVV10 without spin, then relaxed each glass's atoms and volume at 0 K. The melts were cooled under a load, which was chosen to bring six trial glasses near their measured densities. So fast a quench leaves more disorder than a real glass has, and the composition may really crystallise or unmix.", "cell": "Number 5 of 6. One cell's values scatter about the glass's.", "atoms_in_the_cell": {"Ga": 18, "S": 49, "Se": 33}, "structure": {"method": "A learned potential's quench, last relaxed in r²SCAN+rVV10 by our DFT code.", "cubic_cell_side_angstrom": 13.756, "positions_angstrom": {"Ga": [[1.76, 2.87, 6.92], [11.82, 4.4, 11.32], [3.96, 2.77, 1.33], [6.21, 5.83, 9.13], [6.13, 1.27, 11.96], [8.69, 3.56, 9.97], [5.95, 1.76, 4.0], [9.04, 1.79, 0.02], [5.91, 3.31, 7.53], [11.66, 4.53, 0.68], [8.99, 2.49, 5.73], [13.69, 7.52, 11.18], [1.29, 4.27, 9.78], [1.0, 5.06, 13.29], [11.09, 1.6, 3.3], [0.47, 3.77, 2.8], [5.2, 7.55, 11.83], [4.46, 4.23, 11.85]], "S": [[11.17, 8.47, 2.15], [4.62, 7.25, 9.74], [4.92, 13.75, 2.96], [1.15, 4.18, 4.98], [1.72, 12.9, 13.38], [5.1, 1.55, 6.27], [11.74, 8.62, 5.62], [3.19, 0.79, 2.21], [6.82, 13.18, 13.14], [7.76, 2.85, 12.19], [12.73, 5.36, 2.46], [11.19, 2.12, 5.47], [10.18, 13.25, 2.77], [5.41, 11.59, 6.95], [2.86, 7.11, 5.32], [1.61, 8.31, 8.28], [7.94, 0.89, 4.53], [11.49, 12.39, 1.46], [8.51, 4.51, 4.74], [1.44, 7.8, 4.03], [13.23, 10.97, 4.07], [5.79, 9.48, 1.56], [2.44, 5.21, 11.52], [3.08, 1.11, 6.38], [0.58, 0.5, 4.46], [8.97, 13.12, 9.59], [3.81, 11.35, 5.75], [13.15, 5.66, 9.89], [0.86, 11.41, 12.41], [10.36, 0.34, 12.62], [0.85, 9.89, 7.19], [8.37, 5.88, 9.87], [11.85, 7.23, 7.18], [9.5, 12.97, 7.62], [5.58, 3.69, 9.87], [2.21, 4.35, 1.39], [0.01, 1.79, 7.88], [3.89, 12.51, 13.2], [9.0, 10.56, 0.42], [4.02, 9.18, 12.85], [2.58, 4.61, 8.02], [13.17, 3.4, 13.0], [8.34, 9.42, 10.1], [0.17, 7.15, 13.36], [11.22, 5.49, 6.39], [11.98, 0.09, 0.06], [1.71, 8.69, 10.27], [4.14, 2.2, 12.82], [8.01, 2.45, 7.91]], "Se": [[2.09, 11.72, 7.17], [11.77, 8.75, 10.27], [0.53, 11.53, 2.25], [5.47, 0.32, 9.86], [5.16, 9.68, 8.19], [12.24, 12.52, 10.11], [12.82, 12.95, 5.2], [2.42, 8.49, 2.17], [3.2, 5.03, 4.65], [7.36, 8.91, 8.2], [11.41, 10.71, 11.42], [10.4, 8.75, 0.19], [10.89, 2.8, 9.87], [7.83, 7.89, 11.69], [4.08, 11.09, 11.61], [5.74, 3.64, 2.6], [13.48, 1.44, 2.52], [9.89, 9.73, 5.8], [10.82, 11.19, 7.53], [6.96, 12.27, 9.99], [9.94, 6.74, 3.1], [0.7, 1.95, 9.98], [8.91, 5.76, 6.48], [10.38, 5.63, 12.78], [5.6, 5.74, 13.27], [9.94, 3.13, 1.78], [7.88, 7.08, 2.21], [2.74, 10.77, 2.59], [0.76, 11.98, 10.25], [7.09, 9.95, 13.35], [7.22, 9.21, 3.11], [5.96, 5.55, 6.78], [7.54, 0.18, 1.28]]}}, "density": {"method": "The volume that VASP's r²SCAN+rVV10 gave after the learned potential's quench.", "known_error": "It was about 4% under the measured density in 32 chalcogenide glasses and films.", "g_per_cm3": 3.47}, "thermal_conductivity": {"method": "Calculated by the harmonic theory of Allen and Feldman, in r²SCAN+rVV10 without spin, by our plane-wave PAW DFT code. That relaxed the cell's atoms again at its volume, to 0.003 eV/Å, and found its force constants by perturbation theory, at 420 eV and Γ. They were interpolated to 4×4×4 wavevectors. The long-ranged forces of the Born charges are left out in this cell, where the filled and empty levels at that k-point, which may be a defect's, lie within 0.5 eV, and the levels there are smeared by 0.05 eV. A mode's diffusivity sums its couplings to the others by the heat flux, and we gave that sum's delta function a Gaussian's standard deviation of 0.52 meV, which is four spacings of the lower half of the modes. The modes have Bose–Einstein statistics, and the structure is frozen at every temperature. Anharmonicity, the long free paths of sound waves, any electrons' heat and a film's interfaces are left out.", "known_error": "It usually reads low, and it failed its check on changes. For about 35 chalcogenide glasses and films at room temperature, it gave a median of about 0.75 of the measured value, and 0.6 to 1.15 for eight in ten. Most bulk selenides read about 0.7, as did Ge₂Sb₂Te₅, the best-measured film, while one laboratory's films and two Te-rich glasses mostly read high. It followed the changes among bulk Ge–Ga–Se glasses, but among like tellurides it did worse than assuming none. Other temperatures are unchecked, and many such glasses soften or crystallise below 600 K.", "at_300_k_w_per_m_k": 0.171, "along_x_y_and_z_at_300_k_w_per_m_k": [0.182, 0.157, 0.175], "by_temperature_w_per_m_k": {"100 K": 0.151, "150 K": 0.162, "200 K": 0.167, "250 K": 0.169, "300 K": 0.171, "400 K": 0.173, "500 K": 0.173, "600 K": 0.174}}, "run_times": ["r²SCAN+rVV10 relaxation, perturbation theory and Allen–Feldman sums in our DFT code (100 atoms): 2,070 s on 16 vCPUs (AMD EPYC)."]}